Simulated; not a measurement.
{"formula": "C", "space_group": "Fd-3m", "property": "a dopant's or impurity's charge states, levels and formation energy", "of": {"defect": "Br on C's site"}, "series": ["Guests on C's site in C (Fd-3m)", "Br on C's site in different crystals"], "results": {"r²SCAN": {"method": {"name": "r²SCAN supercell at one k-point, searched from several starting structures in PBEsol, corrected for its size, and set against HSE06's band edges, with the energies of the states that are stable or nearly so from a larger supercell of 280 atoms", "program": "VASP 6.6.1 for the supercells and the alignment of the band edges, and our DFT code for the host's permittivities, gap in HSE06 and competing phases, with our own scripts for the search, the relaxations and the size correction", "known_error": "As it's run here, against 16 measured levels of s and p elements on a site (12 in Si or Ge), this method was 0.09 eV off on average, or 7% of the gap (34% at worst), where guessing mid-gap is 31% off. That passed our mark. It gave no value for 2 more. The tests of the method as it's run here weren't blind: the calculation, and our rules for which values count, were refined after results on those cases had been seen, though nothing was fitted to them. Formation energies were checked only for 8 interstitial 3d metals in Si, and were 0.43 eV (16%) from measured ones on average, and mostly too low.", "formation_energies": "They are VASP's, all lowered by 0.06 eV, which is our DFT code's difference from it on single points at a charge of +1, each with its own elements. That is because VASP's PAW files here are lighter."}, "values": {"host_band_gap_in_HSE06_eV": 5.3, "stable_charges": [3, 2, 1, 0, -1], "transition_levels": [{"charges": "+3/+2", "above_valence_band_eV": 0.38, "below_conduction_band_eV": 4.92}, {"charges": "+2/+1", "above_valence_band_eV": 1.6, "below_conduction_band_eV": 3.7}, {"charges": "+1/0", "above_valence_band_eV": 3.04, "below_conduction_band_eV": 2.25}, {"charges": "0/-1", "above_valence_band_eV": 4.11, "below_conduction_band_eV": 1.18}], "formation_energy_with_fermi_level_at_valence_band_top_eV": {"+3": 14.97, "+2": 15.35, "+1": 16.95, "0": 19.99, "-1": 24.11, "-2": 29.45}, "formation_energy_with_fermi_level_in_mid_gap_eV": 19.6, "growth_for_these_energies": {"favours_the_defect": "most", "chemical_potentials_from_elements_at_0_K_eV": {"Br": -1.08, "C": 0.12}, "in_equilibrium_with": ["Br₂ gas at 1000 K and 1 bar"]}, "unpaired_electrons": {"+3": 0, "+2": 1, "+1": 0, "0": 1, "-1": 2}, "capture_of_a_carrier": {"charge_before": 0, "captures": "hole", "zero_phonon_line_eV": 3.04, "relaxation_energy_eV": 0.66, "mean_phonon_energy_meV": 72, "huang_rhys_factor": 9.2, "classical_barrier_to_nonradiative_capture_eV": 2.16, "emission_peak_if_radiative_eV": 2.38, "emission_width_at_300_K_eV": 0.54}}, "bader_charges": {"method": "Bader's partition of r²SCAN's density in our DFT code, on VASP's structures and spins, in units of e. They are usually much smaller than formal charges.", "by_the_cell's_charge": {"+3": {"guest": 0.54, "atom_that_it_replaces": 0.0, "nearest_neighbours": [{"element": "C", "count": 4, "mean_charge": -0.12, "in_the_perfect_crystal": 0.0}]}, "+2": {"guest": 0.59, "atom_that_it_replaces": 0.0, "nearest_neighbours": [{"element": "C", "count": 4, "mean_charge": -0.15, "in_the_perfect_crystal": 0.0}]}, "+1": {"guest": 0.65, "atom_that_it_replaces": 0.0, "nearest_neighbours": [{"element": "C", "count": 4, "mean_charge": -0.18, "in_the_perfect_crystal": 0.0}]}, "0": {"guest": 0.53, "atom_that_it_replaces": 0.0, "nearest_neighbours": [{"element": "C", "count": 4, "mean_charge": -0.18, "in_the_perfect_crystal": 0.0}]}, "−1": {"guest": 0.37, "atom_that_it_replaces": 0.0, "nearest_neighbours": [{"element": "C", "count": 4, "mean_charge": -0.17, "in_the_perfect_crystal": 0.0}]}}}, "second_code": {"method": "Our DFT code repeated the stable states in r²SCAN as single points on VASP's structures and spins, with its own PAW files and its own energies of the elements. It then searched each for a lower electronic state, with the spin free and the atoms held. The structures, the band edges, any change in a larger supercell and any hydrogen-like estimate are taken from the first calculation, so those aren't checked.", "levels_above_valence_band": {"(+3/+2)": {"VASP_eV": 0.38, "dft_eV": 0.42, "difference_as_percent_of_the_gap": 0.7}, "(+2/+1)": {"VASP_eV": 1.6, "dft_eV": 1.6, "difference_as_percent_of_the_gap": 0.1}, "(+1/0)": {"VASP_eV": 3.04, "dft_eV": 3.08, "difference_as_percent_of_the_gap": 0.6}, "(0/−1)": {"VASP_eV": 4.11, "dft_eV": 4.14, "difference_as_percent_of_the_gap": 0.4}}, "formation_energy_from_the_elements_in_mid_gap": {"VASP_eV": 18.47, "dft_eV": 18.4, "difference_as_percent": -0.3}, "search_by_charge": {"+3": "It found no state more than 0.05 eV lower.", "+2": "It found no state more than 0.05 eV lower.", "+1": "It found no state more than 0.05 eV lower.", "0": "It found no state more than 0.05 eV lower.", "−1": "It found no state more than 0.05 eV lower."}}, "g0w0": {"method": "Our DFT code ran G₀W₀ from r²SCAN, without spin–orbit coupling, on the host's own cell, with a k-mesh of 6×6×6, and on the defect's closed shells, with the supercell's 128 sites and one k-point. A closed shell's quasiparticle gives the level with the atoms held, and our own code corrects that for the cell's size, taking its charge as a point. VASP's energy of the relaxation that follows is added where an electron leaves, and subtracted where one arrives. A level that takes several electrons at once is the mean of its steps. These levels weren't converged in the cell's size or checked against measurements, and a d or f level can depend strongly on the functional from which G₀W₀ starts.", "host's_gap_eV": 5.78, "levels": {"(+3/+2)": {"r²SCAN's_level_as_percent_of_HSE06's_gap": 7, "G₀W₀'s_level_above_its_valence_band_eV": 0.66, "as_percent_of_its_gap": 11, "steps": [{"from_charge": 3, "to_charge": 2, "G₀W₀'s_level_with_the_atoms_held_eV": 1.14, "r²SCAN's_relaxation_energy_eV": 0.58, "change_in_a_larger_supercell_eV": 0.09}]}, "(+2/+1)": {"r²SCAN's_level_as_percent_of_HSE06's_gap": 30, "G₀W₀'s_level_above_its_valence_band_eV": 1.81, "as_percent_of_its_gap": 31, "steps": [{"from_charge": 1, "to_charge": 2, "G₀W₀'s_level_with_the_atoms_held_eV": 1.47, "r²SCAN's_relaxation_energy_eV": 0.33, "change_in_a_larger_supercell_eV": 0.01}]}, "(+1/0)": {"r²SCAN's_level_as_percent_of_HSE06's_gap": 57, "G₀W₀'s_level_above_its_valence_band_eV": 3.33, "as_percent_of_its_gap": 58, "steps": [{"from_charge": 1, "to_charge": 0, "G₀W₀'s_level_with_the_atoms_held_eV": 3.94, "r²SCAN's_relaxation_energy_eV": 0.62, "change_in_a_larger_supercell_eV": 0.01}]}}}}, "HSE06": {"method": {"name": "HSE06 supercell at one k-point, with the atoms relaxed from where r²SCAN left them after a search in PBEsol, and corrected for its size, with r²SCAN's changes of energy in a larger supercell of 280 atoms", "program": "Our DFT code, after the semilocal runs in VASP 6.6.1, with our own scripts for the search, the relaxations and the size correction", "known_error": "As it's run here, against 18 measured levels of s and p elements on a site (13 in Si or Ge), this method was 0.08 eV off on average, or 9% of the gap (36% at worst), and mostly too high, where guessing mid-gap is 32% off. That passed our mark. The tests of the method as it's run here weren't blind: the calculation, and our rules for which values count, were refined after results on those cases had been seen, though nothing was fitted to them."}, "values": {"host_band_gap_eV": 5.3, "stable_charges": [3, 2, 1, 0, -1], "transition_levels": [{"charges": "+3/+2", "above_valence_band_eV": 0.39, "below_conduction_band_eV": 4.91}, {"charges": "+2/+1", "above_valence_band_eV": 1.52, "below_conduction_band_eV": 3.78}, {"charges": "+1/0", "above_valence_band_eV": 3.02, "below_conduction_band_eV": 2.27}, {"charges": "0/-1", "above_valence_band_eV": 4.16, "below_conduction_band_eV": 1.14}], "capture_of_a_carrier": {"charge_before": 0, "captures": "hole", "zero_phonon_line_eV": 3.02, "relaxation_energy_eV": 0.61, "mean_phonon_energy_meV": 75, "huang_rhys_factor": 8.2, "classical_barrier_to_nonradiative_capture_eV": 2.36, "emission_peak_if_radiative_eV": 2.41, "emission_width_at_300_K_eV": 0.53}}}, "DD-RSH-CAM": {"method": {"name": "DD-RSH-CAM supercell at one k-point, with the atoms relaxed from where r²SCAN left them after a search in PBEsol, and corrected for its size, with r²SCAN's changes of energy in a larger supercell of 280 atoms", "program": "Our DFT code, after the semilocal runs in VASP 6.6.1, with our own scripts for the search, the relaxations and the size correction", "known_error": "As it's run here, against 16 measured levels of s and p elements on a site (13 in Si or Ge), this method was 0.10 eV off on average, or 10% of the gap (42% at worst), and mostly too high, where guessing mid-gap is 31% off. That passed our mark. It gave no value for 2 more. The tests of the method as it's run here weren't blind: the calculation, and our rules for which values count, were refined after results on those cases had been seen, though nothing was fitted to them."}, "values": {"host_band_gap_eV": 5.56, "stable_charges": [3, 2, 1, 0, -1], "transition_levels": [{"charges": "+3/+2", "above_valence_band_eV": 0.62, "below_conduction_band_eV": 4.94}, {"charges": "+2/+1", "above_valence_band_eV": 1.73, "below_conduction_band_eV": 3.83}, {"charges": "+1/0", "above_valence_band_eV": 3.2, "below_conduction_band_eV": 2.36}, {"charges": "0/-1", "above_valence_band_eV": 4.33, "below_conduction_band_eV": 1.23}], "capture_of_a_carrier": {"charge_before": 0, "captures": "hole", "zero_phonon_line_eV": 3.2, "relaxation_energy_eV": 0.59, "mean_phonon_energy_meV": 77, "huang_rhys_factor": 7.7, "classical_barrier_to_nonradiative_capture_eV": 2.86, "emission_peak_if_radiative_eV": 2.61, "emission_width_at_300_K_eV": 0.53}}}}, "agreement": "The functionals r²SCAN, HSE06 and DD-RSH-CAM agree that this defect can turn positive (a donor level) or negative (an acceptor level), and that it is stable at a charge of +3, +2, +1, 0 and −1. A level counts here however deep it is, and needn't dope the crystal. Of the levels that can be compared, (+3/+2) differs most: r²SCAN, HSE06 and DD-RSH-CAM put it 7%, 7% and 11% of the way up their gaps, and differ by 4% of the gap. These results aren't independent: the hybrids start from r²SCAN's structures and spins, or from each other's, and try no other charge, and r²SCAN takes HSE06's band edges. At a charge of −1 their spins differ, with a net moment of 2 μB in r²SCAN, 0 μB in HSE06 and 0 μB in DD-RSH-CAM.", "formation_energy_from_the_elements_in_mid_gap": {"about": "The guest comes from its element at 0 K, and any atom that it replaces returns to its own, so no compound limits their chemical potentials. The Fermi level is in the middle of HSE06's gap, and each method has its own lowest charge there. The elements have r²SCAN's structures and magnetic orders in each method, but for weak moments and moves worth under 0.05 eV, and any change that r²SCAN found in a larger supercell is added in each. Unless it's noted otherwise, the r²SCAN and rev-vdW-DF2 values are VASP's, shifted by our DFT code's difference from it on single points in r²SCAN. The HSE06 value comes from the same code and supercells as its levels, with no dispersion forces. The rev-vdW-DF2 value comes from single points in VASP on r²SCAN's structures and spins, at each charge within 0.5 eV of the lowest in r²SCAN. HSE06's and rev-vdW-DF2's formation energies haven't been checked against measurements.", "r²SCAN": {"program": "VASP, shifted towards our DFT code", "charge": 1, "energy_eV": 18.4}, "HSE06": {"program": "our DFT code", "charge": 1, "energy_eV": 18.33, "by_charge_with_fermi_level_at_valence_band_top_eV": {"+3": 13.78, "+2": 14.17, "+1": 15.68, "0": 18.71, "−1": 22.87}}, "rev-vdW-DF2": {"program": "VASP, shifted towards our DFT code", "charge": 1, "energy_eV": 17.91}, "agreement": {"on_the_sign": "they agree", "spread_eV": 0.49, "spread_as_percent_of_the_mean_size": 3}}, "explaining_quantities": {"about": "These are for the first supercell, and the charges that came out stable, except those whose energy is only an estimate. Each functional relaxes from the last one's structure, and stops once it's predicted to gain under 8 meV more (16 in r²SCAN, after its first step), so distances may be a few hundredths of an Å off its own minimum, or still the last one's. One k-point can split bonds that should be equal, by as much as 6% for a soft centre in a narrow gap, and so a splitting of that size doesn't show a real distortion. A guest's move off its site may be false too. Orbitals are Kohn–Sham ones at the supercell's one k-point, which misses the band edges, and count from that functional's own valence-band top with no correction for the cell's charge, so they aren't transition levels. The nearest atoms needn't all be bonded.", "host_band_edges_on_r²SCAN's_structure_with_the_mean_potentials_aligned": {"r²SCAN": {"valence_band_top_eV": 0.0, "conduction_band_bottom_eV": 4.33}, "HSE06": {"valence_band_top_eV": -0.6, "conduction_band_bottom_eV": 4.7}}, "host_static_permittivity_in_r²SCAN_principal_values": [5.8, 5.8, 5.8], "r²SCAN": {"moments_and_shares": "within VASP's atomic spheres", "nearest_atoms_of_the_replaced_atom_Å": {"C": [1.54, 1.54, 1.54, 1.54]}, "by_charge": {"+3": {"nearest_atoms_Å": {"C": [1.83, 1.83, 1.83, 1.83]}, "guest_off_its_site_Å": 0.01, "largest_move_of_a_host_atom_Å": 0.29, "the_cell's_moment_μB": 0, "highest_filled_orbital": {"eV": -0.56, "percent_on_the_guest": 0}, "lowest_empty_orbital": {"eV": 1.74, "percent_on_the_guest": 29}}, "+2": {"nearest_atoms_Å": {"C": [1.82, 1.85, 1.86, 1.88]}, "guest_off_its_site_Å": 0.11, "largest_move_of_a_host_atom_Å": 0.38, "the_cell's_moment_μB": 1, "moment_on_the_guest_μB": 0.14, "highest_filled_orbital": {"eV": 1.01, "percent_on_the_guest": 27}, "lowest_empty_orbital": {"eV": 2.34, "percent_on_the_guest": 32}}, "+1": {"nearest_atoms_Å": {"C": [1.83, 1.84, 1.85, 1.93]}, "guest_off_its_site_Å": 0.26, "largest_move_of_a_host_atom_Å": 0.38, "the_cell's_moment_μB": 0, "highest_filled_orbital": {"eV": 1.79, "percent_on_the_guest": 30}, "lowest_empty_orbital": {"eV": 3.23, "percent_on_the_guest": 32}}, "0": {"nearest_atoms_Å": {"C": [1.84, 1.85, 1.85, 2.07]}, "guest_off_its_site_Å": 0.29, "largest_move_of_a_host_atom_Å": 0.45, "the_cell's_moment_μB": 1, "moment_on_the_guest_μB": 0.19, "highest_filled_orbital": {"eV": 2.44, "percent_on_the_guest": 27}, "lowest_empty_orbital": {"eV": 3.65, "percent_on_the_guest": 35}}, "-1": {"nearest_atoms_Å": {"C": [1.82, 1.82, 2.07, 2.07]}, "guest_off_its_site_Å": 0.32, "largest_move_of_a_host_atom_Å": 0.44, "the_cell's_moment_μB": 2, "moment_on_the_guest_μB": 0.36, "highest_filled_orbital": {"eV": 3.15, "percent_on_the_guest": 35}, "lowest_empty_orbital": {"eV": 4.19, "percent_on_the_guest": 26}}}}, "HSE06": {"moments_and_shares": "Hirshfeld's and Voronoi's, in our DFT code", "nearest_atoms_of_the_replaced_atom_Å": {"C": [1.54, 1.54, 1.54, 1.54]}, "by_charge": {"+3": {"nearest_atoms_Å": {"C": [1.83, 1.83, 1.83, 1.83]}, "guest_off_its_site_Å": 0.01, "largest_move_of_a_host_atom_Å": 0.3, "the_cell's_moment_μB": 0, "highest_filled_orbital": {"eV": -0.59, "percent_on_the_guest": 0}, "lowest_empty_orbital": {"eV": 2.68, "percent_on_the_guest": 21}}, "+2": {"nearest_atoms_Å": {"C": [1.82, 1.85, 1.86, 1.88]}, "guest_off_its_site_Å": 0.12, "largest_move_of_a_host_atom_Å": 0.39, "the_cell's_moment_μB": 1, "moment_on_the_guest_μB": 0.22, "highest_filled_orbital": {"eV": 1.22, "percent_on_the_guest": 20}, "lowest_empty_orbital": {"eV": 3.11, "percent_on_the_guest": 21}}, "+1": {"nearest_atoms_Å": {"C": [1.83, 1.84, 1.85, 1.94]}, "guest_off_its_site_Å": 0.28, "largest_move_of_a_host_atom_Å": 0.39, "the_cell's_moment_μB": 0, "highest_filled_orbital": {"eV": 1.93, "percent_on_the_guest": 21}, "lowest_empty_orbital": {"eV": 4.17, "percent_on_the_guest": 22}}, "0": {"nearest_atoms_Å": {"C": [1.83, 1.83, 1.84, 2.05]}, "guest_off_its_site_Å": 0.31, "largest_move_of_a_host_atom_Å": 0.45, "the_cell's_moment_μB": 1, "moment_on_the_guest_μB": 0.24, "highest_filled_orbital": {"eV": 2.59, "percent_on_the_guest": 22}, "lowest_empty_orbital": {"eV": 4.56, "percent_on_the_guest": 22}}, "-1": {"nearest_atoms_Å": {"C": [1.82, 1.82, 2.05, 2.05]}, "guest_off_its_site_Å": 0.35, "largest_move_of_a_host_atom_Å": 0.46, "the_cell's_moment_μB": 0, "highest_filled_orbital": {"eV": 3.32, "percent_on_the_guest": 25}, "lowest_empty_orbital": {"eV": 5.19, "percent_on_the_guest": 14}}}}, "DD-RSH-CAM": {"moments_and_shares": "Hirshfeld's and Voronoi's, in our DFT code", "nearest_atoms_of_the_replaced_atom_Å": {"C": [1.54, 1.54, 1.54, 1.54]}, "by_charge": {"+3": {"nearest_atoms_Å": {"C": [1.83, 1.83, 1.83, 1.83]}, "guest_off_its_site_Å": 0.01, "largest_move_of_a_host_atom_Å": 0.3, "the_cell's_moment_μB": 0, "highest_filled_orbital": {"eV": -0.61, "percent_on_the_guest": 0}, "lowest_empty_orbital": {"eV": 3.09, "percent_on_the_guest": 22}}, "+2": {"nearest_atoms_Å": {"C": [1.82, 1.85, 1.86, 1.88]}, "guest_off_its_site_Å": 0.12, "largest_move_of_a_host_atom_Å": 0.38, "the_cell's_moment_μB": 1, "moment_on_the_guest_μB": 0.22, "highest_filled_orbital": {"eV": 1.25, "percent_on_the_guest": 20}, "lowest_empty_orbital": {"eV": 3.51, "percent_on_the_guest": 21}}, "+1": {"nearest_atoms_Å": {"C": [1.83, 1.84, 1.84, 1.94]}, "guest_off_its_site_Å": 0.28, "largest_move_of_a_host_atom_Å": 0.38, "the_cell's_moment_μB": 0, "highest_filled_orbital": {"eV": 1.94, "percent_on_the_guest": 21}, "lowest_empty_orbital": {"eV": 4.53, "percent_on_the_guest": 22}}, "0": {"nearest_atoms_Å": {"C": [1.82, 1.83, 1.85, 2.05]}, "guest_off_its_site_Å": 0.31, "largest_move_of_a_host_atom_Å": 0.44, "the_cell's_moment_μB": 1, "moment_on_the_guest_μB": 0.24, "highest_filled_orbital": {"eV": 2.58, "percent_on_the_guest": 23}, "lowest_empty_orbital": {"eV": 4.9, "percent_on_the_guest": 22}}, "-1": {"nearest_atoms_Å": {"C": [1.82, 1.82, 2.05, 2.05]}, "guest_off_its_site_Å": 0.35, "largest_move_of_a_host_atom_Å": 0.45, "the_cell's_moment_μB": 0, "highest_filled_orbital": {"eV": 3.29, "percent_on_the_guest": 24}, "lowest_empty_orbital": {"eV": 5.53, "percent_on_the_guest": 14}}}}}, "structure": {"host": {"relaxed_in": "r²SCAN", "relaxed_by": "our DFT code", "origin_choice": 2, "cell": {"a": 3.56}, "sites": [["C", "8a", 0.125, 0.125, 0.125]], "starting_structure": "a measured one from the Crystallography Open Database"}, "defect_in_r²SCAN": {"supercell_vectors_Å": [[7.119, -7.119, 0.0], [7.119, 0.0, 7.119], [0.0, -7.119, 7.119]], "the_16_nearest_atoms_from_the_guest_by_charge_Å": {"+3": [["C", -1.07, 1.04, 1.05], ["C", -1.07, -1.05, -1.05], ["C", 1.05, 1.06, -1.06], ["C", 1.05, -1.06, 1.06], ["C", 1.81, 1.82, 0.0], ["C", 1.81, 0.0, -1.82], ["C", 1.81, -1.83, 0.01], ["C", 1.81, -0.01, 1.83], ["C", -0.02, 1.82, -1.82], ["C", -0.01, -1.82, -1.82], ["C", -0.01, 1.82, 1.82], ["C", -1.83, 1.82, 0.0], ["C", -0.01, -1.82, 1.82], ["C", -1.83, 0.0, -1.82], ["C", -1.83, -1.82, 0.0], ["C", -1.83, -0.01, 1.82]], "+2": [["C", 1.15, -0.99, 0.99], ["C", 1.07, 1.07, -1.06], ["C", -0.99, -1.04, -1.19], ["C", -1.0, 1.21, 1.05], ["C", -1.75, -1.77, -0.09], ["C", -1.75, 0.09, 1.77], ["C", 0.09, -1.76, 1.76], ["C", -1.75, 0.04, -1.89], ["C", -1.75, 1.9, -0.04], ["C", 1.9, 0.05, 1.77], ["C", 1.9, -1.77, -0.05], ["C", 0.06, -1.78, -1.9], ["C", 0.06, 1.91, 1.78], ["C", 0.06, 1.86, -1.86], ["C", 1.87, 0.05, -1.86], ["C", 1.87, 1.86, -0.05]], "+1": [["C", 1.3, -0.91, 0.91], ["C", -0.89, -0.93, -1.31], ["C", -0.9, 1.32, 0.93], ["C", 1.12, 1.11, -1.11], ["C", -1.66, 0.2, 1.68], ["C", -1.66, -1.68, -0.2], ["C", 0.2, -1.68, 1.67], ["C", -1.66, 0.13, -2.0], ["C", -1.66, 2.0, -0.13], ["C", 2.0, 0.13, 1.68], ["C", 2.0, -1.68, -0.14], ["C", 0.15, -1.69, -2.0], ["C", 0.15, 2.0, 1.68], ["C", -2.5, -0.72, 0.72], ["C", -0.71, -0.73, 2.52], ["C", -0.71, -2.53, 0.72]], "0": [["C", 1.27, -0.94, 0.94], ["C", -0.77, -1.14, -1.23], ["C", -0.76, 1.24, 1.14], ["C", 1.36, 1.11, -1.1], ["C", -1.54, -1.8, -0.11], ["C", -1.54, 0.12, 1.8], ["C", -1.52, -0.01, -1.89], ["C", -1.52, 1.9, 0.01], ["C", 0.28, -1.75, 1.75], ["C", 0.29, 1.85, -1.85], ["C", -2.37, -0.82, 0.82], ["C", 0.28, -1.82, -1.92], ["C", 0.28, 1.93, 1.82], ["C", -2.36, 0.92, -0.92], ["C", 2.07, -1.74, -0.06], ["C", 2.07, 0.06, 1.74]], "-1": [["C", -0.74, -1.18, -1.17], ["C", -0.74, 1.18, 1.18], ["C", 1.41, -1.08, 1.07], ["C", 1.41, 1.08, -1.08], ["C", -1.5, -0.07, -1.85], ["C", -1.5, -1.85, -0.06], ["C", -1.5, 1.85, 0.06], ["C", -1.5, 0.07, 1.85], ["C", 0.34, -1.81, 1.81], ["C", 0.34, 1.81, -1.81], ["C", -2.32, -0.87, 0.87], ["C", -2.32, 0.87, -0.87], ["C", 0.31, -1.86, -1.86], ["C", 0.31, 1.86, 1.86], ["C", 2.12, 0.01, -1.8], ["C", 2.12, -0.01, 1.8]]}}}, "notes": {"on all the methods": ["Charges from +3 to −3 were calculated, in a supercell of 128 atoms whose images lie 10.1 Å apart. There, at one mean-value k-point, away from Γ, VASP relaxed 73 defect structures with PBEsol, and then, with r²SCAN, the best at each charge that the defect held. A relaxation stops, often at its first step in the second functional, once it is predicted to gain under 4 meV more in the first or 8 meV in the second (16 after its first step), and that gain is counted. One that runs out of steps may have up to 50 meV left. The size correction (after Kumagai and Oba) uses a static permittivity of 5.8. Of the structures in PBEsol, 48 began from random distortions, at charges of +3, +2, +1, 0, −1 and −2. Where PBEsol left other forms near the best there, the lowest few were relaxed in r²SCAN too. That stage found no clearly lower state that is counted.", "Only the nearest neighbours are listed, so longer bonds may be left out.", "Every value leaves out spin–orbit coupling, which in r²SCAN hardly changes the host's gap.", "The host was relaxed with its symmetry kept. On a coarser k-mesh that both codes took, VASP's gap with the supercell's PAW files differs from our DFT code's in HSE06 by −0.018 eV (−0.3%), and in DD-RSH-CAM by −0.009 eV (−0.2%).", "DD-RSH-CAM's share of exact exchange comes from the electronic permittivity in r²SCAN, and wasn't made self-consistent. Fitted to the screening in the random-phase approximation on r²SCAN's bands, its inverse range is 1.68 Å⁻¹.", "The search can still miss a lower structure. In 91 settled defects of a random sample, twelve further random starting structures at each charge that they held lowered the least energy at some Fermi level by over 0.1 eV in 11, in r²SCAN's first supercell. The median of those falls was 0.4 eV (17% of the gap), and the largest 1.9 eV. Counting unstable charges too, 27 of 424 states fell by over 0.1 eV. This record's values include no such further random structures.", "To scale any error here, 0.1 eV is 1.9% of this crystal's gap in HSE06. The tests and other runs of ours that the methods' notes cite mostly used earlier builds of the programs."], "on r²SCAN": ["Aligned by the mean electrostatic potential, HSE06's valence-band top lies 0.60 eV below r²SCAN's, and its conduction-band bottom 0.38 eV above r²SCAN's, whose gap is 4.33 eV with the supercell's settings. Unless it is said below, a deep level stays put while those edges move, so its depth changes by that edge's shift.", "With r²SCAN, VASP also relaxed the states that are stable or nearly so in a larger supercell, of 280 atoms whose images lie 12.8 Å apart, and corrected them likewise. That changed their energies by −0.22 eV at +3, −0.13 eV at +2, −0.11 eV at +1, −0.11 eV at 0, −0.31 eV at −1 and −0.56 eV at −2. The results include those changes, while the structures and the relaxation that follows a capture are the first cell's. Any other charge takes the change of the nearest one that was repeated. Counting from the valence-band top, the first cell alone gave (+3/+2) at 0.29 eV; (+2/+1) at 1.58 eV; (+1/0) at 3.03 eV; (0/−1) at 4.32 eV. A still larger cell might move (0/−1) and the formation energy by up to as much again, either way.", "At a charge of +3, it has 4 C at 1.83 Å, where C had 4 C at 1.54 Å. At a charge of +2, with one unpaired electron and 71% of the atoms' spin on two C and one Br, it has 4 C at 1.82 to 1.88 Å, where C had 4 C at 1.54 Å. At a charge of +1, it has 4 C at 1.83 to 1.93 Å, where C had 4 C at 1.54 Å, and lies 0.3 Å off the site. At a charge of 0, with one unpaired electron and 71% of the atoms' spin on one C and one Br, it has 4 C at 1.84 to 2.07 Å, where C had 4 C at 1.54 Å, and lies 0.3 Å off the site. At a charge of −1, with two unpaired electrons and 72% of the atoms' spin on two C and one Br, it has 4 C at 1.82 to 2.07 Å, where C had 4 C at 1.54 Å, and lies 0.3 Å off the site.", "At a charge of 0 the defect can capture a hole from the valence-band top, which frees 3.04 eV. The atoms then move, by 2.0 amu^½ Å in mass-weighted distance, and give 0.66 eV to phonons, so the emission peaks at 2.38 eV. By the forces that set off that motion, the phonons' mean energy is 72 meV, and so the Huang–Rhys factor is 9.2. That makes the band 0.51 eV wide at half its height in the cold, and 0.54 eV at 300 K. The two states' parabolas cross 2.2 eV up, which is the classical barrier to capture without light. Any error in HSE06's gap passes into these energies. Stiff modes rule the phonons' mean energy, so the Huang–Rhys factor is a lower bound. In our tests of an earlier version of this method in GaN, emission peaks were 0.15 to 0.9 eV too low, or 4 to 26% of its gap.", "With the Fermi level at the valence-band top, the formation energy is 35.89 eV at a charge of −3. By these runs that charge is never stable, and in a larger cell the defect may not keep it.", "Br₂ is taken as no richer than at 1000 K and 1 bar, and all else is at 0 K.", "The supercell's shape and volume were held, and the strain around this Br reaches its images, so the formation energies may be too high or too low.", "The size correction reaches 4.0 eV in the first supercell, so the energy at a charge of +3 and +2 is less sure. The level (+3/+2) lies inside r²SCAN's own valence band, and would leave the gap if it moved with that edge to HSE06's. HSE06 often makes so wide a gap too narrow, by a few tenths of an eV or, in the widest, by over 2 eV, so levels may lie further from one edge or both than is given, and one just inside the true gap may be missed. The edges' error also passes into the formation energies of charged states, and of those with a shallow or localised carrier.", "The chemical potentials rest on energies at 0 K in r²SCAN, by our DFT code, of the elements, the host and any competing phases, each relaxed within its symmetry and searched for lower magnetic states in small cells. Those phases were picked from lists of known and predicted crystals by earlier calculations and learned potentials' estimates, so one may have been missed. Unmeasured cells that seem to be only the host with a little of the guest weren't counted.", "Carbon's chemical potential is diamond's own, counted from graphite."], "on HSE06": ["Our DFT code then relaxed the perfect cell and eight of the defect's structures in HSE06, on the same lattice. The perfect cell's atoms hardly moved. The valence-band top is the perfect cell's highest level, moved by HSE06's step from its k-point to the true top, and the gap of 5.3 eV is HSE06's by our DFT code.", "At each structure's end our DFT code searched for a lower electronic state, with the net spin free. The atoms were held in that search, so it can miss a state that is lower only once they have moved. At a charge of −1 the state that counts is that search's, with opposed moments and no net spin, and lies 0.04 eV below the state with two unpaired electrons from which the search began, which is part of its gain on relaxing.", "With r²SCAN, VASP also relaxed the states that are stable or nearly so in a larger supercell, of 280 atoms whose images lie 12.8 Å apart, and corrected them likewise. That changed their energies by −0.22 eV at +3, −0.13 eV at +2, −0.11 eV at +1, −0.11 eV at 0, −0.31 eV at −1 and −0.56 eV at −2. HSE06 wasn't run in that cell, and its energies at those charges are given the same changes. A still larger cell might move a level by up to as much again, either way. Any other charge takes the change of the nearest one that was repeated.", "As the Fermi level rises through the gap, the defect's charge goes from +3 to +2, then +1, then 0, then −1. (+3/+2) lies 0.39 eV above the valence-band top and 4.91 eV below the conduction-band bottom. (+2/+1) lies 1.52 eV above the valence-band top and 3.78 eV below the conduction-band bottom. (+1/0) lies 3.02 eV above the valence-band top and 2.27 eV below the conduction-band bottom. (0/−1) lies 4.16 eV above the valence-band top and 1.14 eV below the conduction-band bottom.", "Counting from the valence-band top, the study from r²SCAN's energies, in the same gap, has (+3/+2) at 0.38 eV; (+2/+1) at 1.60 eV; (+1/0) at 3.04 eV; (0/−1) at 4.11 eV.", "At a charge of +3, it has 4 C at 1.83 Å, where C had 4 C at 1.54 Å. At a charge of +2, with one unpaired electron and 62% of the atoms' spin on two C and one Br, it has 4 C at 1.82 to 1.88 Å, where C had 4 C at 1.54 Å. At a charge of +1, it has 4 C at 1.83 to 1.94 Å, where C had 4 C at 1.54 Å, and lies 0.3 Å off the site. At a charge of 0, with one unpaired electron and 59% of the atoms' spin on one C and one Br, it has 4 C at 1.83 to 2.05 Å, where C had 4 C at 1.54 Å, and lies 0.3 Å off the site. At a charge of −1, it has 4 C at 1.82 to 2.05 Å, where C had 4 C at 1.54 Å, and lies 0.4 Å off the site.", "The defect's own relaxation in HSE06 gained 0.01 eV at +3, 0.02 eV at +2, 0.01 eV at +1, 0.02 eV at 0, 0.05 eV at −1, 0.02 eV at −2 and 0.02 eV at −3.", "At a charge of 0 the defect can capture a hole from the valence-band top, which frees 3.02 eV. The atoms then move, by 2.4 amu^½ Å in mass-weighted distance, and give 0.61 eV to phonons, so the emission peaks at 2.41 eV. By the forces that set off that motion, the phonons' mean energy is 75 meV, and so the Huang–Rhys factor is 8.2. That makes the band 0.51 eV wide at half its height in the cold, and 0.53 eV at 300 K. The two states' parabolas cross 2.4 eV up, which is the classical barrier to capture without light. Any error in HSE06's gap passes into these energies. Stiff modes rule the phonons' mean energy, so the Huang–Rhys factor is a lower bound. This hybrid's light, as it's calculated here, wasn't checked against measurement.", "HSE06 often makes so wide a gap too narrow, by a few tenths of an eV or, in the widest, by over 2 eV, so levels may lie further from one edge or both than is given, and one just inside the true gap may be missed."], "on DD-RSH-CAM": ["Our DFT code then relaxed the perfect cell and eight of the defect's structures in DD-RSH-CAM, on the same lattice. The perfect cell's atoms hardly moved. The valence-band top is the perfect cell's highest level, moved by DD-RSH-CAM's step from its k-point to the true top, and the gap of 5.6 eV is DD-RSH-CAM's by our DFT code. DD-RSH-CAM's share of exact exchange falls from 100% at short range to 17% at long range, which is the inverse of the crystal's electronic permittivity, and is half way between at 0.3 Å.", "At each structure's end our DFT code searched for a lower electronic state, with the net spin free. The atoms were held in that search, so it can miss a state that is lower only once they have moved. At a charge of −1 the state that counts is that search's, with opposed moments and no net spin, and lies 0.04 eV below the state with two unpaired electrons from which the search began, which is part of its gain on relaxing.", "With r²SCAN, VASP also relaxed the states that are stable or nearly so in a larger supercell, of 280 atoms whose images lie 12.8 Å apart, and corrected them likewise. That changed their energies by −0.22 eV at +3, −0.13 eV at +2, −0.11 eV at +1, −0.11 eV at 0, −0.31 eV at −1 and −0.56 eV at −2. DD-RSH-CAM wasn't run in that cell, and its energies at those charges are given the same changes. A still larger cell might move a level by up to as much again, either way. Any other charge takes the change of the nearest one that was repeated.", "As the Fermi level rises through the gap, the defect's charge goes from +3 to +2, then +1, then 0, then −1. (+3/+2) lies 0.62 eV above the valence-band top and 4.94 eV below the conduction-band bottom. (+2/+1) lies 1.73 eV above the valence-band top and 3.83 eV below the conduction-band bottom. (+1/0) lies 3.20 eV above the valence-band top and 2.36 eV below the conduction-band bottom. (0/−1) lies 4.33 eV above the valence-band top and 1.23 eV below the conduction-band bottom.", "Counting from the valence-band top, the study from r²SCAN's energies, in HSE06's gap of 5.3 eV, has (+3/+2) at 0.38 eV; (+2/+1) at 1.60 eV; (+1/0) at 3.04 eV; (0/−1) at 4.11 eV. That puts (+3/+2) 4.92 eV, (+2/+1) 3.70 eV, (+1/0) 2.26 eV and (0/−1) 1.18 eV below HSE06's conduction-band bottom.", "At a charge of +3, it has 4 C at 1.83 Å, where C had 4 C at 1.54 Å. At a charge of +2, with one unpaired electron and 62% of the atoms' spin on two C and one Br, it has 4 C at 1.82 to 1.88 Å, where C had 4 C at 1.54 Å. At a charge of +1, it has 4 C at 1.83 to 1.94 Å, where C had 4 C at 1.54 Å, and lies 0.3 Å off the site. At a charge of 0, with one unpaired electron and 59% of the atoms' spin on one C and one Br, it has 4 C at 1.82 to 2.05 Å, where C had 4 C at 1.54 Å, and lies 0.3 Å off the site. At a charge of −1, it has 4 C at 1.82 to 2.05 Å, where C had 4 C at 1.54 Å, and lies 0.4 Å off the site.", "The defect's own relaxation in DD-RSH-CAM gained 0.01 eV at +3, 0.02 eV at +2, 0.01 eV at +1, 0.02 eV at 0, 0.05 eV at −1, 0.01 eV at −2 and 0.01 eV at −3.", "At a charge of 0 the defect can capture a hole from the valence-band top, which frees 3.20 eV. The atoms then move, by 2.5 amu^½ Å in mass-weighted distance, and give 0.59 eV to phonons, so the emission peaks at 2.61 eV. By the forces that set off that motion, the phonons' mean energy is 77 meV, and so the Huang–Rhys factor is 7.7. That makes the band 0.50 eV wide at half its height in the cold, and 0.53 eV at 300 K. The two states' parabolas cross 2.9 eV up, which is the classical barrier to capture without light. Any error in DD-RSH-CAM's gap passes into these energies. Stiff modes rule the phonons' mean energy, so the Huang–Rhys factor is a lower bound. This hybrid's light, as it's calculated here, wasn't checked against measurement."]}, "run_times": ["HSE06 single point, with a search for lower states, in our DFT code (128 atoms): 159 s on 8 vCPUs (AMD EPYC).", "HSE06 relaxation, with a search for lower states, in our DFT code (128 atoms): 114 s on 8 vCPUs (AMD EPYC).", "HSE06 band edges of the host in our DFT code (2 atoms): 4 s on 16 vCPUs (AMD EPYC).", "HSE06 relaxation, with a search for lower states, in our DFT code, 8 runs (128 atoms): 12 to 24 s each on one H200.", "DD-RSH-CAM single point, with a search for lower states, in our DFT code (128 atoms): 202 s on 8 vCPUs (AMD EPYC).", "DD-RSH-CAM relaxation, with a search for lower states, in our DFT code (128 atoms): 118 s on 8 vCPUs (AMD EPYC).", "DD-RSH-CAM band edges of the host in our DFT code (2 atoms): 6 s on 16 vCPUs (AMD EPYC).", "DD-RSH-CAM relaxation, with a search for lower states, in our DFT code, 8 runs (128 atoms): 18 to 41 s each on one H200.", "HSE06 single point, with a search for lower states, in our DFT code (128 atoms): 9 s on one H200.", "DD-RSH-CAM single point, with a search for lower states, in our DFT code (128 atoms): 10 s on one H200.", "HSE06 single point of a reference in our DFT code, 2 runs (4 atoms): 16 to 22 s each on 8 vCPUs (AMD EPYC, Intel Xeon).", "r²SCAN single point, with a search for lower states, in our DFT code, 6 runs (128 atoms): 28 to 173 s each on 8 vCPUs (AMD EPYC, Intel Xeon).", "r²SCAN single point of a reference in our DFT code, 2 runs (4 atoms): 4 to 5 s each on 8 vCPUs (AMD EPYC, Intel Xeon).", "G₀W₀ of the host in our DFT code (2 atoms): 8 s on 16 vCPUs (AMD EPYC).", "G₀W₀ of a doped supercell in our DFT code, 2 runs (128 atoms): 37 to 78 s each on 16 vCPUs (AMD EPYC)."]}